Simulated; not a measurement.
{"formula": "CdIn2Te4", "space_group": "I-4", "property": "Raman spectrum", "method": {"name": "harmonic modes at Γ, from force constants by displacements in r²SCAN+rVV10, and Born charges and Raman tensors by perturbation theory in r²SCAN, with Placzek's formula for a powder's areas at 532 nm and 300 K, off resonance", "program": "The DFT code, with our own scripts for the modes, their symmetries and their areas", "known_error": "In our tests on 40 insulators, half of 110 measured Raman lines were met within 1.4%, and nine in ten within 7%; the line of largest area was the one that is measured strongest in 8 of 10 crystals (whose spectra we took from memory), and no efficiency was set against a measured one."}, "notes": ["Strongest means of largest area. Widths aren't calculated, and a narrow line may stand taller.", "Only a few kinds of bond are examined in naming a mode's motion, so it may also stretch others.", "Stability away from Γ wasn't calculated.", "The values leave out spin–orbit coupling.", "The remaining notes are on the crystal's structure and ground state.", "The gap in r²SCAN+rVV10 is typically 20 to 30% too narrow, by our tests.", "With spin–orbit coupling a gap in r²SCAN+rVV10 is usually too narrow, so it needn't be nearer the real one than the gap without."], "caution": "Some of these results are doubtful; see the notes after them.", "structure": {"cell": {"a": 6.292, "c": 12.475}, "sites": [["Cd", "2a", 0, 0, 0], ["In", "2b", 0, 0, 0.5], ["In", "2c", 0, 0.5, 0.25], ["Te", "8g", 0.2236, 0.2721, 0.6376]], "relaxed_in": "r²SCAN+rVV10", "starting_structure": "a measured one from the Crystallography Open Database"}, "values": {"lines_allowed_by_symmetry": 13, "strongest_line_cm-1": 98, "strongest_line_percent_of_area": 61, "strongest_line_efficiency_1e-9_per_cm_per_sr": 15000, "total_efficiency_1e-9_per_cm_per_sr": 25000, "lines": [{"frequency_cm-1": 46, "symmetry": "E", "area_percent_of_strongest": null, "kinetic_energy_and_motion": "Te 54%, Cd 24%, In 22%"}, {"frequency_cm-1": 54, "symmetry": "B", "area_percent_of_strongest": 1, "kinetic_energy_and_motion": "Te 39%, Cd 36%, In 26%"}, {"frequency_cm-1": 60, "symmetry": "E", "area_percent_of_strongest": 18, "kinetic_energy_and_motion": "Te 53%, In 35%"}, {"frequency_cm-1": 75, "symmetry": "B", "area_percent_of_strongest": 11, "kinetic_energy_and_motion": "Te 59%, In 41%"}, {"frequency_cm-1": 98, "symmetry": "A", "area_percent_of_strongest": 100, "kinetic_energy_and_motion": "Te 100%"}, {"frequency_cm-1": 124, "symmetry": "A", "area_percent_of_strongest": 14, "kinetic_energy_and_motion": "Te 100%"}, {"frequency_cm-1": 133, "symmetry": "A", "area_percent_of_strongest": 1, "kinetic_energy_and_motion": "Te 100%; stretches In–Te"}, {"frequency_cm-1": 134, "symmetry": "E", "area_percent_of_strongest": 5, "kinetic_energy_and_motion": "Cd 51%, Te 47%; stretches Cd–Te"}, {"frequency_cm-1": 147, "symmetry": "B", "area_percent_of_strongest": 2, "kinetic_energy_and_motion": "Te 59%, In 31%; stretches In–Te"}, {"frequency_cm-1": 151, "symmetry": "B", "area_percent_of_strongest": 4, "kinetic_energy_and_motion": "Cd 41%, Te 38%, In 21%; stretches Cd–Te"}, {"frequency_cm-1": 161, "symmetry": "E", "area_percent_of_strongest": 2, "kinetic_energy_and_motion": "In 54%, Te 46%; stretches In–Te"}, {"frequency_cm-1": 168, "symmetry": "E", "area_percent_of_strongest": 2, "kinetic_energy_and_motion": "In 59%, Te 41%; stretches In–Te"}, {"frequency_cm-1": 177, "symmetry": "B", "area_percent_of_strongest": "<1", "kinetic_energy_and_motion": "In 55%, Te 45%; stretches In–Te"}], "optical_modes_by_where_symmetry_allows_them": {"Raman": "3A", "Raman and infrared": "5B + 5E"}, "mean_electronic_permittivity": 8.45}, "ground_state": {"method": "r²SCAN+rVV10", "program": "dft", "energy_above_hull_meV_per_atom": 0, "magnetic_order": "none"}, "notes_on_the_results": {"notes": ["Its lines under 50 cm⁻¹ aren't counted among the strongest, in the shares or in the efficiencies. They lie close to the laser's own line, and their areas go nearly as the inverse square of an unsure frequency. As calculated, and in percent of the strongest line above 50 cm⁻¹, the area is 21 at 46 cm⁻¹.", "In the vibration at 98 cm⁻¹, with the largest move of an atom taken as 0.1 Å, the first-order changes of length include +0.03 to +0.05 Å for In–Te (2.80 to 2.81 Å long) and +0.05 Å for Cd–Te (2.83 Å long).", "For the three strongest lines above 50 cm⁻¹, the sites with at least 15% of the kinetic energy are: Te (100%) in the A line at 98 cm⁻¹; Te (53%) and In1 (26%) in the E line at 60 cm⁻¹; Te (100%) in the A line at 124 cm⁻¹. An element's sites are numbered in the structure's order.", "With a least direct gap of only 1.34 eV in r²SCAN+rVV10, the Raman strengths are rough, and in our test a gap of 1.2 eV gave ZnO the wrong strongest line. They grow fast as a gap narrows, so any error in the gap shows in them, and a laser of 2.33 eV that is near the real gap, or above it, gives other strengths, by resonance.", "Polar modes are given at their transverse frequencies, with only the Raman area that is scattered within about 15 cm⁻¹ of those. Their longitudinal and oblique waves scatter at other frequencies, up to 185 cm⁻¹, and are left out of the lines, the total and the shares."]}, "run_times": {"this_property": ["r²SCAN+rVV10 finite-difference Γ-point phonons with their ground state (7 atoms, 5×5×5 k-mesh): 2.1 min on 4 vCPUs (AMD EPYC 9R45).", "r²SCAN DFPT permittivity and Born charges with their ground state (7 atoms, 5×5×5 k-mesh, 9×9×9 k-mesh for the density and further k-points of its own for the field's response): 2.1 min on 16 vCPUs (Intel Xeon).", "r²SCAN DFPT Raman tensors and χ⁽²⁾ with their ground state (7 atoms, 4×4×4 k-mesh, 8×8×8 k-mesh for the density and further k-points of its own for the field's response): 11 min on 16 vCPUs (AMD EPYC).", "Together these used 3.6 vCPU-hours."]}}